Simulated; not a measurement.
{"formula": "C24H12B2N4S4", "space_group": "P-1", "property": "spin–orbit splittings at the band edges", "method": {"name": "r²SCAN with spin–orbit coupling", "program": "dft", "known_error": "In our tests on 11 semiconductors with no atom heavier than tellurium, r²SCAN's split-off energies were typically 5% under the measured ones (in Carrier and Wei, arXiv:cond-mat/0403409), while its gaps are usually too narrow, and its spin splittings have had only one test against measurement (Sakano et al., arXiv:1205.3005)."}, "notes": ["The bands, and so the gap, were made self-consistent with spin–orbit coupling, with no atom moved.", "The crystal has an inversion, which with time reversal keeps every level twofold, so no band's spins are split.", "Coordinates of k are in the reciprocal axes of the conventional cell."], "caution": "The crystal's structure or ground state is in some doubt; see the notes after the results.", "values": {"r²SCAN_gap_without_the_coupling_eV": 0.56, "r²SCAN_gap_with_the_coupling_eV": 0.56, "valence_top_at": "Γ", "conduction_bottom_at": "zone-boundary point k = (0.5, 0, 0)", "valence_spin_splitting_meV": 0, "valence_spin_splitting_coefficient_α_eV_Å": 0, "conduction_spin_splitting_meV": 0, "conduction_spin_splitting_coefficient_α_eV_Å": 0}, "structure": {"cell": {"a": 7.754, "b": 7.713, "c": 9.538, "alpha": 74.34, "beta": 87.52, "gamma": 84.18}, "sites": [["C", "2i", 0.028, 0.1257, 0.1548], ["C", "2i", 0.0671, 0.9402, 0.2021], ["C", "2i", 0.0634, 0.1759, 0.7837], ["C", "2i", 0.1025, 0.3288, 0.4215], ["C", "2i", 0.1425, 0.8042, 0.8799], ["C", "2i", 0.2336, 0.1081, 0.8169], ["C", "2i", 0.2731, 0.9212, 0.8665], ["C", "2i", 0.2854, 0.3231, 0.4156], ["C", "2i", 0.3189, 0.9924, 0.511], ["C", "2i", 0.3567, 0.4905, 0.3617], ["C", "2i", 0.3917, 0.1621, 0.4578], ["C", "2i", 0.4232, 0.8365, 0.5516], ["H", "2i", 0.0323, 0.321, 0.7472], ["H", "2i", 0.1289, 0.2164, 0.1425], ["H", "2i", 0.1999, 0.8853, 0.227], ["H", "2i", 0.1794, 0.9895, 0.5196], ["H", "2i", 0.3353, 0.1979, 0.8051], ["H", "2i", 0.3661, 0.7096, 0.5921], ["B", "2i", 0.4297, 0.5895, 0.9673], ["N", "2i", 0.0475, 0.6644, 0.5749], ["N", "2i", 0.419, 0.6253, 0.3167], ["S", "2i", 0.2054, 0.5727, 0.9424], ["S", "2i", 0.4819, 0.8202, 0.9149]], "relaxed_in": "r²SCAN+rVV10", "starting_structure": "a measured one from the Crystallography Open Database"}, "ground_state": {"method": "r²SCAN+rVV10", "program": "dft", "energy_above_hull_meV_per_atom": 362, "magnetic_order": "none"}, "notes_on_the_results": {"notes": ["Without the coupling, neither edge is a threefold level that lies clear of the other bands, so no split-off energy is given.", "The remaining notes are on the crystal's structure and ground state.", "Its volume ends 5% smaller than in the measured structure from which it began. The calculation leaves out thermal and zero-point expansion.", "In our tests on crystals of molecules, so narrow a gap in r²SCAN+rVV10 was typically 25 to 40% narrower than HSE06's, which may itself be too narrow."]}, "run_times": {"this_property": ["r²SCAN single point, 2 runs (46 atoms): 13 s (18 k-points) and 25 s (72 k-points) on 16 vCPUs (Intel Xeon).", "r²SCAN single point with band energies, 2 runs (46 atoms, 48 k-points): 13 s (bands at 29 k-points) and 35 s (bands at 180 k-points) on 16 vCPUs.", "r²SCAN+SOC single point with band energies (46 atoms, 36 k-points, with a search for the band edges over many further k-points): 54 s on 16 vCPUs (Intel Xeon).", "Together these used 37 vCPU-minutes."]}}